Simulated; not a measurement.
{"formula": "KCuMnSe2S", "space_group": "Cmcm", "property": "magnetic ground state among collinear orders", "method": {"name": "r²SCAN", "program": "dft", "known_error": "On metals of V to Ni other than oxides and halides in our tests, it told rightly whether a magnet has a net moment or is an antiferromagnet in 82 of 96, made strong magnets' net moments 14% too large on average, and gave moments to 13 of 22 that have no magnetic order. Its competing phases and elements may have used any of our builds. Put on one zero, their energies agreed within 0.13 meV per atom in nine of ten, but about one magnetic run in fifty ended in another state."}, "notes": ["The moments are spins alone, and a site's is that within a sphere whose radius is about 0.4 of its atom's shortest bond.", "The polarisation is averaged over about 0.1 eV.", "Moments that are too large can reverse the polarisation's sign, as they do in iron.", "In our tests r²SCAN made most magnetic metals' net moments too large, a few by over half. A weak moment can be several times too large, and even a large one may not be real.", "Without a U, r²SCAN can turn an insulating sulfide or selenide with moments into a metal, as r²SCAN did GaV₄S₈ in our tests, though most such metals had no gap in HSE06 either."], "caution": "Some of these results are doubtful; see the notes after them.", "values": {"magnetic_order": "ferromagnetic", "kind_of_order_is_decided_in_this_method": true, "net_moment_μB_per_formula_unit": 3.12, "magnetisation_T": 0.28, "site_moments_μB": {"Cu": -0.15, "Mn": 3.69, "Se": -0.13, "S": -0.13}, "spin_polarisation_at_fermi_level_percent": 73, "list_of_orders": [{"order": "parallel spins", "energy_meV_per_magnetic_atom": 0}, {"order": "spins opposed in none of the Mn–Mn pairs at 3.69 Å, none at 4.95 Å and all at 7.34 Å", "energy_meV_per_magnetic_atom": 14.2}, {"order": "spins opposed in half of the Mn–Mn pairs at 3.69 Å, none at 4.95 Å and 1/4 at 7.34 Å", "energy_meV_per_magnetic_atom": 24}, {"order": "spins opposed in none of the Mn–Mn pairs at 3.69 Å, half at 4.95 Å and none at 7.34 Å", "energy_meV_per_magnetic_atom": 28}, {"order": "spins opposed in none of the Mn–Mn pairs at 3.69 Å, all at 4.95 Å and none at 7.34 Å", "energy_meV_per_magnetic_atom": 58}]}, "structure": {"cell": {"a": 3.7, "b": 14.152, "c": 9.939}, "sites": [["K", "4c", 0, 0.2606, 0.25], ["Cu", "4c", 0, 0.5396, 0.25], ["Mn", "4a", 0, 0, 0], ["Se", "8f", 0, 0.3794, 0.5397], ["S", "4c", 0, 0.9482, 0.25]], "relaxed_in": "r²SCAN", "starting_structure": "a calculated one from the Open Quantum Materials Database"}, "ground_state": {"method": "r²SCAN", "program": "dft", "energy_above_hull_meV_per_atom": 45}, "notes_on_the_results": {"notes": ["By their coarse meshes of k-points, the list's energies can be several meV off.", "The pairs that S bridges at over 140° are Mn–S–Mn at 4.97 Å (147°), all parallel.", "This is the lowest state found from ten collinear starts. The list's distances and energies, per Mn, are from rougher runs with fewer k-points, on the structure relaxed from parallel spins. With the two compared states relaxed and with the full k-points, the best other state lies 8.9 meV per Mn higher. The list leaves out further states, from +34 up."]}}